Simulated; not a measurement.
{"formula": "Ni2ZrAl", "space_group": "Fm-3m", "property": "relaxed structure and ground state", "method": {"name": "PBEsol", "program": "dft", "in_general": "The crystal is relaxed with density functional theory in a plane-wave PAW code, using PBEsol, a GGA functional, with spin. DFT starts from a learned potential's guess (PET-MAD or PET-OMat) where that lies near the starting structure, and from the starting structure too where the guess goes far. A few collinear magnetic orders are tried wherever a moment survives, and the relaxation keeps the starting symmetry unless such an order lowers it. All this is at 0 K, for perfectly ordered crystals, without zero-point energy, spin–orbit coupling, a Hubbard U or long-range dispersion forces."}, "structure": {"cell": {"a": 6.056}, "sites": [["Ni", "8c", 0.25, 0.25, 0.25], ["Zr", "4a", 0, 0, 0], ["Al", "4b", 0.5, 0.5, 0.5]], "relaxed_in": "PBEsol", "starting_structure": "a calculated one from the Materials Project", "before_relaxation": {"space_group": "Fm-3m", "cell": {"a": 6.08}, "sites": [["Ni", "8c", 0.25, 0.25, 0.25], ["Zr", "4a", 0, 0, 0], ["Al", "4b", 0.5, 0.5, 0.5]]}}, "values": {"volume_Å3_per_atom": 13.88, "density_g_per_cm3": 7.05, "formation_energy_eV_per_atom": -0.619, "band_gap_eV": 0.0, "magnetic_order": "none"}, "notes_on_the_results": {"notes": ["Relaxed Ni₂ZrAl: space group Fm-3m, 4 atoms in the primitive cell, 13.88 Å³ per atom, 7.05 g/cm³", "Neighbours: Ni has 4 Al at 2.62 Å, 4 Zr at 2.62 Å and 6 Ni at 3.03 Å. Zr has 8 Ni at 2.62 Å and 6 Al at 3.03 Å. Al has 8 Ni at 2.62 Å and 6 Zr at 3.03 Å.", "Formation energy: −0.619 eV per atom, from ferromagnetic fcc Ni (space group Fm-3m), hcp Zr (space group P6_3/mmc) and fcc Al (space group Fm-3m).", "Magnetism: no moments. No lower state came from starting with parallel or opposed spins.", "Band gap (PBEsol): none, so it is a metal. The density of states at the Fermi level, averaged over about 0.1 eV, is 0.81 per eV per atom."]}, "run_times": {"this_calculation": ["PBEsol single point, 15 runs: from 3 s (4 atoms, 8×8×8 k-mesh, spin-polarised, light settings) to 7 s (8 atoms, 256 k-points, spin-polarised, light settings) on 4 vCPUs (AMD EPYC), summing to 67 s.", "PBEsol relaxation, 2 runs (4 atoms): 6 s (9×9×9 k-mesh, 5 steps) and 7 s (16×16×16 k-mesh, 4 steps) on 4 vCPUs (AMD EPYC).", "PBEsol single point with band energies (4 atoms, 9×9×9 k-mesh, bands at 132 k-points): 5 s on 4 vCPUs (AMD EPYC).", "Together these used 5.7 vCPU-minutes."]}}